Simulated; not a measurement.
{"formula": "BaZrO3", "space_group": "Imma", "property": "band gap", "method": {"name": "HSE06, without phonons or spin–orbit coupling, but for the values that name the coupling", "program": "dft"}, "values": {"band_gap_eV": 4.7, "gap_type": "direct", "valence_top_at": "Γ", "conduction_bottom_at": "Γ", "least_direct_gap_eV": 4.7, "band_gap_with_spin_orbit_eV": 4.67}, "measured": ["The measured optical gap is 4.76 eV, assuming an indirect gap, at an unstated temperature, from a Tauc plot of transmission, on a single crystal, for the crystal whose published structure has space group Pm-3m (Xin et al., CrystEngComm, 2019).", "A measured optical gap includes the effect of vibrations, which usually narrow it, by as much as 1 eV in the widest gaps. The exciton's binding lowers it too, and only some calculations include that. It can lie above a calculated one where the gap is indirect or forbidden, or where it is read from a Tauc plot, which depends on the kind of transition that is assumed.", "Measured on BaZrO3 (cubic perovskite, Pm-3m): band gap 5.3 eV.", "Measured on BaZrO3 (Pm-3m): band gap 4.93 eV (powder, diffuse reflectance).", "Measured on BaZrO3 (Pm-3m): band gap 4.97 eV (powder, 295 K, diffuse reflectance).", "Measured on BaZrO3 (cubic perovskite, Pm-3m): smallest direct gap 5.3 eV (Gamma-Gamma).", "Measured on BaZrO3 (cubic perovskite, Pm-3m): smallest direct gap 4.86 eV (UV-visible transmittance).", "Measured on BaZrO3 (cubic perovskite, Pm-3m): smallest direct gap 4.89 eV (UV-visible transmittance)."], "structure": {"cell": {"a": 5.946, "b": 8.408, "c": 5.947}, "sites": [["Ba", "4e", 0, 0.25, 0.5], ["Zr", "4a", 0, 0, 0], ["O", "4e", 0, 0.25, 0.0098], ["O", "8g", 0.25, 0.5049, 0.25]], "relaxed_in": "r²SCAN", "starting_structure": "a calculated one from the Open Quantum Materials Database"}, "ground_state": {"method": "r²SCAN", "program": "dft", "energy_above_hull_meV_per_atom": 0, "band_gap_eV": 3.74, "magnetic_order": "none"}, "notes_on_the_results": {"notes": ["The gap with spin–orbit coupling is HSE06's, less the 0.03 eV that the coupling takes from the gap in r²SCAN on this structure.", "The remaining notes are on the crystal's structure and ground state.", "The crystal's relaxation began in space group Pnma with 20 atoms in the primitive cell, and ended within 0.03 Å of the higher symmetry of space group Imma."], "on_the_method": {"known_error": "In our tests on crystals other than halides to which it gave 4 to 6 eV, HSE06 missed 14 measured band gaps by 0.4 eV on average, nearly always too narrow, and 28 edges of absorption by as much, either way."}}, "run_times": {"this_property": ["HSE06 single point with band energies (10 atoms, 48 k-points, bands at 2 k-points): 14 s on 16 vCPUs (AMD EPYC).", "r²SCAN+SOC single point with band energies (10 atoms, 4×4×4 k-mesh, with a search for the band edges over many further k-points): 11 s on 16 vCPUs (AMD EPYC).", "Together these used 6.7 vCPU-minutes.", "Of these, the runs added for a study of the band edges with spin–orbit coupling (methods run: r²SCAN+SOC) used 2.9 vCPU-minutes.", "A calculation may also rest on runs that weren't added for it."]}}